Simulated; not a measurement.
{"formula": "Sr6Sb2AsP", "space_group": "P2_1/c", "property": "orbital make-up of the electronic states", "method": {"name": "r²SCAN+rVV10, with Löwdin's projections of the states", "program": "our DFT code", "known_error": "In our tests on 61 crystals, our DFT code and VASP agreed within 0.05 eV on a centre and 1 point on a share nine times in ten, but another choice of orbitals often changes a share by 10 to 60% of itself, and typically moves a centre by 0.1 eV, or by 0.3 for an early metal's d and 0.7 for a metal's p."}, "notes": ["Our DFT code projects the states on free atoms' orbitals, made orthogonal by Löwdin's method, and our own script averages over energy, so counts and shares are approximate.", "A shell's centre is the mean energy of the middle 80% of its filled states, over all its element's atoms, and its marks are the means around their 10% and 90% points. Its count includes its share of the bonds, so a formally empty shell has one too.", "Energies are from the valence-band top, and states are counted down to −17 eV. A shell may have gaps between its marks, so its centre is a mean and needn't be a level. Weight in a distant band can pull a mark far out, and the centre too.", "The shares of the highest filled and the lowest empty state are means over any states that are degenerate with them. Those within 0.3 eV can differ, since a flatter band nearby can outweigh that state.", "The rest of the states lies in shells that aren't named, such as most elements' outer s, or in no orbital, as between the atoms. At the lowest empty state it is so large that the named shells are a poor description. Most metals' empty p shells aren't projected on, so their neighbours' counts and shares take in part of that weight.", "The empty d shell of Sr is projected on for the shares, and not for the counts.", "The d shell of Sr is wide enough to take in part of the neighbours' states, so its weight in the filled states can be too high.", "These states are calculated without spin–orbit coupling, which would split Sb 5p.", "The remaining notes are on the crystal's structure and ground state.", "The gap in r²SCAN+rVV10 is typically 20 to 30% too narrow, by our tests."], "structure": {"cell": {"a": 7.85, "b": 8.362, "c": 13.678, "beta": 125}, "sites": [["Sr", "4e", 0.1308, 0.1908, 0.4391], ["Sr", "4e", 0.2513, 0.6953, 0.4381], ["Sr", "4e", 0.3758, 0.0548, 0.2524], ["Sb", "4e", 0.227, 0.074, 0.7498], ["As", "2a", 0, 0, 0], ["P", "2d", 0.5, 0, 0.5]], "relaxed_in": "r²SCAN+rVV10", "starting_structure": "a calculated one from the Alexandria database"}, "values": {"filled_shells": {"Sb 5s": {"electrons_per_atom": 1.8, "centre_eV": -7.75, "lower_mark_eV": -7.8, "upper_mark_eV": -7.6}, "Sb 5p": {"electrons_per_atom": 4.9, "centre_eV": -0.84, "lower_mark_eV": -1.8, "upper_mark_eV": -0.3}, "As 4s": {"electrons_per_atom": 1.8, "centre_eV": -9.02, "lower_mark_eV": -9.1, "upper_mark_eV": -8.5}, "As 4p": {"electrons_per_atom": 5.0, "centre_eV": -0.86, "lower_mark_eV": -1.8, "upper_mark_eV": -0.2}, "P 3p": {"electrons_per_atom": 5.0, "centre_eV": -0.98, "lower_mark_eV": -1.9, "upper_mark_eV": -0.3}}, "shares_within_0.3_eV_of_the_valence_band_top_percent": {"Sb 5p": 34, "As 4p": 26, "Sr 4d": 23, "P 3p": 14, "the rest": 3}, "shares_within_0.3_eV_of_the_conduction_band_bottom_percent": {"Sr 4d": 49, "Sb 5s": 8, "Sb 5p": 6, "As 4s": 2, "As 4p": 1, "P 3p": 1, "the rest": 34}, "shares_of_the_highest_filled_state_percent": {"Sb 5p": 33, "As 4p": 26, "Sr 4d": 23, "P 3p": 16, "the rest": 2}, "shares_of_the_lowest_empty_state_percent": {"Sr 4d": 28, "Sb 5s": 14, "Sb 5p": 4, "As 4s": 3, "the rest": 50}}, "ground_state": {"method": "r²SCAN+rVV10", "program": "our DFT code", "energy_above_hull_meV_per_atom": 10, "magnetic_order": "none"}, "run_times": {"this_property": ["Our DFT code, r²SCAN+rVV10 single point with density of states, 2 runs (20 atoms, 36 k-points, 245-point k-mesh for the density of states): 76 to 82 s each on 16 vCPUs (AMD EPYC).", "Of these, the runs added for the analysis of the shells (methods run: r²SCAN+rVV10) used 22 vCPU-minutes.", "Of these, the runs added for the analysis of the band edges (methods run: r²SCAN+rVV10) used 20 vCPU-minutes.", "A calculation may also rest on runs that weren't added for it."]}}